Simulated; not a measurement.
{"formula": "Sr2PdAs3", "space_group": "Fmmm", "property": "relaxed structure and formation energy", "method": {"name": "r²SCAN+rVV10", "program": "dft"}, "notes": ["A learned potential took the relaxation's first steps, and DFT finished it. No distortion of lower symmetry was looked for, except any that an order of spins or orbitals brings, so the crystal may be unstable against one.", "The hull is built from a list of measured and predicted phases of these elements, in the same method. Most of those were relaxed by a learned potential and then loosely by DFT, which in a few left the potential's cell as it was.", "In our tests the cohesive energies of 22 transition metals missed by 0.4 eV per atom on average, and a compound carries its elements' errors in proportion.", "The states at the Fermi level are averaged over about 0.1 eV.", "A label such as Sr1 counts that element's sites, in the structure's order.", "Our list of phases has no other structure of this formula, so none was compared."], "structure": {"cell": {"a": 8.796, "b": 9.317, "c": 14.305}, "sites": [["Sr", "8f", 0.25, 0.25, 0.25], ["Sr", "8g", 0.2428, 0, 0], ["Pd", "8i", 0, 0, 0.3235], ["As", "8i", 0, 0, 0.1537], ["As", "16m", 0, 0.2234, 0.4152]], "relaxed_in": "r²SCAN+rVV10", "before_relaxation": {"source": "a calculated one from the Alexandria database", "space_group": "Fmmm", "cell": {"a": 8.907, "b": 9.46, "c": 14.446}, "sites": [["Sr", "8f", 0.25, 0.25, 0.25], ["Sr", "8g", 0.2442, 0, 0], ["Pd", "8i", 0, 0, 0.3236], ["As", "8i", 0, 0, 0.1528], ["As", "16m", 0, 0.2242, 0.4145]]}}, "values": {"formation_energy_eV_per_atom": -0.96, "energy_above_hull_meV_per_atom": 75, "cohesive_energy_eV_per_atom": 3.88, "band_gap_eV": 0.0, "states_at_fermi_level_per_eV_per_atom": 0.41, "unenhanced_sommerfeld_coefficient_mJ_per_K2_per_mol_of_atoms": 0.96, "density_g_per_cm3": 5.74, "volume_Å3_per_atom": 24.42, "magnetic_order": "none", "dimensions_of_bonding": 3, "is_polar": false, "nearest_neighbours_Å": {"As–As": 2.43, "Pd–As": 2.43, "Sr–As": 3.07}, "neighbours": {"Sr1": "8 As (4 at 3.24 and 4 at 3.49 Å) and 4 Pd at 3.37 Å", "Sr2": "10 As (2 at 3.07, 4 at 3.31 and 4 at 3.56 Å) and 2 Pd at 3.39 Å", "Pd": "3 As (1 at 2.43 and 2 at 2.46 Å) [PdAs₃ trigonal plane]", "As1": "1 Pd at 2.43 Å, 2 As at 2.76 Å and 6 Sr (2 at 3.07 and 4 at 3.49 Å)", "As2": "2 As at 2.43 and 2.76 Å, 1 Pd at 2.46 Å and 6 Sr (2 at 3.24, 2 at 3.31 and 2 at 3.56 Å)"}, "lowest_mixture_of_other_formulas": [{"formula": "Sr3As4", "space_group": "Fdd2", "share_of_atoms": 0.549, "formation_energy_eV_per_atom": -1.163, "structure_is_from": "the Materials Project"}, {"formula": "Sr2Pd3As3", "space_group": "Immm", "share_of_atoms": 0.392, "formation_energy_eV_per_atom": -0.955, "structure_is_by_analogy": true}, {"formula": "PdAs2", "space_group": "Pa-3", "share_of_atoms": 0.059, "formation_energy_eV_per_atom": -0.36, "structure_is_from": "the Materials Project"}], "energy_above_that_mixture_meV_per_atom": 75}, "notes_on_the_results": {"notes": ["Through its 8 As, Sr1 shares faces with 6 Sr, edges with 6 Sr and 4 Pd, and corners with 8 Sr. Through its 10 As, Sr2 shares faces with 8 Sr, edges with 8 Sr and 2 Pd, and corners with 4 Sr and 6 Pd. Through its 3 As, Pd shares edges with 6 Sr, and corners with 6 Sr.", "The formation energy is relative to fcc Sr (ferromagnetic in r²SCAN+rVV10, unlike the real metal; the moments lower that metal by about 8 meV per Sr atom), fcc Pd (ferromagnetic in r²SCAN+rVV10, unlike the real metal; the moments lower that metal by about 10 meV per Pd atom) and grey As.", "No moments survive from a start with parallel spins."], "on_the_method": {"known_error": "On compounds with a large volume per atom in our tests, it missed measured formation enthalpies by 0.06 eV per atom and volumes by 1.7% on average. Its competing phases and elements may have used any of our builds. Put on one zero, their energies agreed within 0.13 meV per atom in nine of ten, but about one magnetic run in fifty ended in another state."}}, "run_times": {"relaxation_and_ground_state": ["The learned potential PET-MAD, first guess at the structure, which DFT may not use (12 atoms): 13 s on 4 vCPUs (Intel Xeon).", "r²SCAN+rVV10 single point, 2 runs (12 atoms): 11 s (32 k-points, spin-polarised) and 19 s (128 k-points, light settings) on 4 vCPUs.", "r²SCAN+rVV10 single point, 2 runs (12 atoms): 6 s (128 k-points, spin-polarised, light settings) and 9 s (360 k-points) on 16 vCPUs (AMD EPYC).", "r²SCAN+rVV10 relaxation (12 atoms, 147 k-points, 6 steps): 9 s on 16 vCPUs (AMD EPYC).", "r²SCAN+rVV10 single point with band energies (12 atoms, 144 k-points, bands at 136 k-points): 17 s on 16 vCPUs (Intel Xeon).", "Together these used 14 vCPU-minutes."]}}